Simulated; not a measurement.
{"formula": "Rh2ZnAl", "space_group": "Fm-3m", "property": "orbital make-up of the electronic states", "method": {"name": "r²SCAN, with Löwdin's projections of the states", "program": "our DFT code", "known_error": "In our tests on 61 crystals, our DFT code and VASP agreed within 0.05 eV on a centre and 1 point on a share nine times in ten, but another choice of orbitals often changes a share by 10 to 60% of itself, and typically moves a centre by 0.1 eV, or by 0.3 for an early metal's d and 0.7 for a metal's p."}, "notes": ["Our DFT code projects the states on free atoms' orbitals, made orthogonal by Löwdin's method, and our own script averages over energy, so counts and shares are approximate.", "A shell's centre is the mean energy of the middle 80% of its filled states, over all its element's atoms, and its marks are the means around their 10% and 90% points. Its count includes its share of the bonds, so a formally empty shell has one too.", "In our tests against measurement (in arXiv:1505.05245 and arXiv:2007.11150), r²SCAN put the d states of Zn and Cd 1.6 to 3.2 eV too high.", "Energies are from the Fermi level, and states are counted down to −12 eV, or −17 for Zn 3d and Al 3p. A shell may have gaps between its marks, so its centre is a mean and needn't be a level. Weight in a distant band can pull a mark far out, and the centre too.", "Densities of states are of both spins, and are converged to about 5%, except beside narrow peaks and in dips. Those at the Fermi level are averaged over about 0.1 eV, so beside a steep edge they take in its tail.", "The rest of the states lies in shells that aren't named, such as most elements' outer s, or in no orbital, as between the atoms. Most metals' empty p shells aren't projected on, so their neighbours' counts and shares take in part of that weight."], "values": {"filled_shells": {"Rh 4d": {"electrons_per_atom": 8.6, "centre_eV": -2.46, "lower_mark_eV": -5.0, "upper_mark_eV": -0.9}, "Zn 3d": {"electrons_per_atom": 10.0, "centre_eV": -7.04, "lower_mark_eV": -7.3, "upper_mark_eV": -5.9}, "Al 3p": {"electrons_per_atom": 2.3, "centre_eV": -3.88, "lower_mark_eV": -7.1, "upper_mark_eV": -1.1}}, "states_at_the_fermi_level_per_eV_per_atom": 0.26, "mean_states_per_eV_per_atom_in_ranges_from_the_fermi_level": {"−1.5 to 0 eV": 0.94, "−0.3 to 0 eV": 0.3, "0 to 0.3 eV": 0.24, "0 to 1.5 eV": 0.24}, "shares_at_the_fermi_level_percent": {"Rh 4d": 70, "Al 3p": 13, "Zn 3d": 1, "the rest": 15}, "states_at_the_fermi_level_per_eV_per_atom_of_its_element": {"Rh 4d": 0.37, "Zn 3d": 0.014, "Al 3p": 0.14}}, "structure": {"cell": {"a": 5.956}, "sites": [["Rh", "8c", 0.25, 0.25, 0.25], ["Zn", "4a", 0, 0, 0], ["Al", "4b", 0.5, 0.5, 0.5]], "relaxed_in": "r²SCAN", "starting_structure": "a calculated one from the Open Quantum Materials Database"}, "ground_state": {"method": "r²SCAN", "program": "our DFT code", "energy_above_hull_meV_per_atom": 7, "magnetic_order": "none"}, "notes_on_the_results": {"notes": ["Within 1.5 eV of the Fermi level the density of states, per eV and atom and averaged over about 0.1 eV, is highest (1.74) at −1.40 eV. It stays above half of that from −2.53 to −0.68 eV, which reaches beyond those 1.5 eV. Within 1.5 eV of the Fermi level it is lowest (0.13) at +0.65 eV.", "The remaining notes are on the crystal's structure and ground state.", "The crystal lies 7 meV per atom above another structure of this formula, one from OQMD in space group P4/mmm."]}, "run_times": {"this_property": ["Our DFT code, r²SCAN single point with density of states (4 atoms, 10×10×10 k-mesh, 19×19×19 k-mesh for the density of states): 10 s on 4 vCPUs (AMD EPYC)."]}}